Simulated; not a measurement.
{"formula": "InAs", "space_group": "F-43m", "property": "sound speeds, the Debye temperature, and rough estimates of the thermal conductivity", "method": {"name": "Christoffel's equation for sound, starting from the crystal as relaxed in RPBE", "program": "dft", "run_in": "RPBE", "by_quantity": ["Debye temperature, longitudinal speed of sound, transverse speed of sound: RPBE, from the elastic constants"], "in_general": "The elastic constants, from strained cells in the ground state's own method, give the speeds and the Debye temperature. Cahill's model gives the conductivity of a glass, and Slack's formula a rough one for the crystal, with no scattering calculated and the anharmonicity guessed from Poisson's ratio. In our test on 51 measured crystals, with r²SCAN's elastic constants, Slack's was typically off by a factor of 2.6, either way. The ground state's own program gives the stresses. Our own scripts fit the elastic constants to them, and apply the published formulas."}, "values": {"longitudinal_sound_speed_of_a_polycrystal_in_km/s": 3.85, "shear_sound_speed_of_a_polycrystal_in_km/s": 2.18, "Debye_mean_of_the_sound_speeds_in_km/s": 2.41, "highest_sound_speed_in_any_direction_in_km/s": 4.09, "lowest_sound_speed_in_any_direction_in_km/s": 1.78, "acoustic_impedance_of_a_polycrystal_in_MRayl": 19.8, "Debye_temperature_from_the_elastic_constants_in_K": 229, "least_lattice_thermal_conductivity_at_300_K_by_Cahill's_model_in_W/(m_K)": 0.45, "lattice_thermal_conductivity_at_300_K_by_Slack's_formula_in_W/(m_K)": null}, "structure": {"cell": {"a": 6.255}, "sites": [["In", "4a", 0, 0, 0], ["As", "4c", 0.25, 0.25, 0.25]], "relaxed_in": "RPBE", "starting_structure": "a measured one from the Crystallography Open Database"}, "notes_on_the_results": {"notes": ["Sound, from the elastic constants by the DFT code's RPBE: in a polycrystal 3.85 km/s lengthwise and 2.18 in shear, from a bulk modulus of 43.5 GPa, a shear modulus of 24.5 GPa and a density of 5.15 g/cm³. Its acoustic impedance is 19.8 MRayl.", "The three waves' speeds in km/s are 3.56, 2.50 and 2.50 along a. Over all directions they range from 1.78 to 4.09.", "Debye temperature: 229 K, from a mean speed of 2.41 km/s, which is over the single crystal's directions and weights the slowest waves most.", "Cahill's model gives 0.45 W/(m K) at 300 K for the conductivity that its lattice would have as a glass, which is roughly the least that it could have.", "In RPBE it is a metal, whose electrons carry and scatter heat, so Slack's estimate is left out."]}, "run_times": {"this_calculation": ["RPBE relaxation in a fixed cell for the elastic constants, 2 runs (2 atoms, 19×19×19 k-mesh, 3 steps): 14 to 24 s each on 16 vCPUs (Intel Xeon)."]}}